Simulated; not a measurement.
{"formula": "TaMoNi6", "space_group": "Pmm2", "property": "plasma frequency and Fermi velocity", "method": {"name": "r²SCAN", "program": "The DFT code and BoltzTraP2 26.3.1", "known_error": "In our tests on 28 metals, its plasma frequencies missed the measured ones by 13% in the median and were mostly too high, most of all in the magnets Fe and FeSn, at 1.7 and 2.6 times the measured."}, "notes": ["BoltzTraP2 interpolated the bands from 896 irreducible k-points. The sums over the Fermi surface are at 300 K, without spin–orbit coupling. The plasma frequency is Drude's, unscreened. All electrons are taken to have one mean free path λ, which isn't calculated. Correlations that make electrons heavier are left out."], "structure": {"cell": {"a": 4.207, "b": 5.017, "c": 4.457}, "sites": [["Ta", "1a", 0, 0, 0], ["Mo", "1d", 0.5, 0.5, 0.3048], ["Ni", "1b", 0, 0.5, 0.9867], ["Ni", "1c", 0.5, 0, 0.3323], ["Ni", "2g", 0, 0.2552, 0.4932], ["Ni", "2h", 0.5, 0.2541, 0.8106]], "relaxed_in": "r²SCAN", "starting_structure": "a calculated one from the Materials Project"}, "values": {"plasma_frequency_eV": 3.22, "rms_fermi_velocity_1e5_m_per_s": 2.66, "resistivity_times_mean_free_path_1e-16_ohm_m2": 14.2, "lowest_plasma_frequency_eV": 2.2, "highest_plasma_frequency_eV": 4.38, "resistivity_times_mean_free_path_along_best_axis_1e-16_ohm_m2": 7.77, "resistivity_times_mean_free_path_along_worst_axis_1e-16_ohm_m2": 32.2}, "ground_state": {"method": "r²SCAN", "program": "dft", "energy_above_hull_meV_per_atom": 0, "magnetic_order": "none"}, "notes_on_the_results": {"notes": ["The plasma frequency is 4.38 eV along b, 2.67 along a and 2.20 along c, with a root mean square of 3.22. On their own k-mesh, these sums have 0.66 states per eV and atom at the Fermi level.", "The resistivity times λ is 7.77 × 10⁻¹⁶ Ω m² along b, 19.2 along a and 32.2 along c, with a harmonic mean of 14.2."]}, "run_times": {"this_property": ["r²SCAN single point with band energies (8 atoms, 490 k-points, bands at 144 k-points): 37 s on 4 vCPUs (AMD EPYC).", "r²SCAN single point with band energies, 4 runs (8 atoms, 490 k-points): from 14 s (bands at 360 k-points) to 26 s (bands at 896 k-points) on 16 vCPUs, summing to 80 s.", "BoltzTraP2, band interpolation and Boltzmann transport, 3 runs (8 atoms, 5 bands): from 4 s (144 irreducible k-points) to 10 s (896 irreducible k-points) on 4 vCPUs (AMD EPYC), summing to 19 s.", "Together these used 25 vCPU-minutes."]}}